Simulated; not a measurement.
{"formula": "AuGe12Si16P3", "space_group": "P1", "property": "Mössbauer parameters", "of": {"nucleus": "197Au"}, "method": {"name": "r²SCAN", "program": "dft", "known_error": "Those of linear gold(I) were 11 to 38% too small, and those of square-planar gold(III) up to 1.9 mm/s off, most of all where the measured one is near zero."}, "notes": ["Spin–orbit coupling is left out, which can move the gradients at and beside Au. In our tests it moved some heavy elements' by next to nothing, and Bi's in Bi₂Se₃ by over half.", "The line was fitted to shifts from −1.47 to +2.45 mm/s, so one outside that range may be further off.", "The remaining notes are on the crystal's structure and ground state.", "In an intermetallic compound, boride, carbide or silicide of a transition metal, the gap in r²SCAN can be too wide as well as too narrow."], "caution": "The crystal's structure or ground state is in some doubt; see the notes after the results.", "structure": {"cell": {"a": 6.746, "b": 10.312, "c": 10.318, "alpha": 81.79, "beta": 83.81, "gamma": 71.05}, "sites": [["Au", "1a", 0.0025, 0.0001, -0.0016], ["Ge", "1a", 0.3565, 0.8027, 0.343], ["Ge", "1a", 0.359, 0.6727, 0.7195], ["Ge", "1a", 0.3691, 0.29, 0.8486], ["Ge", "1a", 0.4895, 0.1846, 0.4176], ["Ge", "1a", 0.4971, 0.5624, 0.2954], ["Ge", "1a", 0.5029, 0.0498, 0.7939], ["Ge", "1a", 0.8637, 0.3545, 0.6553], ["Ge", "1a", 0.8649, 0.6155, 0.9112], ["Ge", "1a", 0.8811, 0.9842, 0.7858], ["Ge", "1a", 0.9808, 0.3756, 0.8658], ["Ge", "1a", 0.9876, 0.1196, 0.5964], ["Ge", "1a", 0.9906, 0.5025, 0.4829], ["Si", "1a", 0.361, 0.5525, 0.0918], ["Si", "1a", 0.3615, 0.0432, 0.5917], ["Si", "1a", 0.365, 0.1708, 0.2078], ["Si", "1a", 0.3664, 0.4212, 0.468], ["Si", "1a", 0.4885, 0.4334, 0.6723], ["Si", "1a", 0.4943, 0.8134, 0.5468], ["Si", "1a", 0.5002, 0.3178, 0.0473], ["Si", "1a", 0.5056, 0.9322, 0.1678], ["Si", "1a", 0.8647, 0.7353, 0.5346], ["Si", "1a", 0.8667, 0.1077, 0.3917], ["Si", "1a", 0.8702, 0.8585, 0.1607], ["Si", "1a", 0.8753, 0.479, 0.2786], ["Si", "1a", 0.9797, 0.8725, 0.3621], ["Si", "1a", 0.9799, 0.7556, 0.7336], ["Si", "1a", 0.9869, 0.6295, 0.1172], ["Si", "1a", 0.9895, 0.2511, 0.2258], ["P", "1a", 0.374, 0.9175, 0.9732], ["P", "1a", 0.4883, 0.6941, 0.9272], ["P", "1a", 0.8609, 0.2372, 0.0348]], "relaxed_in": "r²SCAN", "starting_structure": "a calculated one from the Open Quantum Materials Database"}, "values": {"sites": {"Au": {"isomer_shift_mm_per_s": null, "quadrupole_splitting_mm_per_s": -1.34, "Vzz_1e21_V_per_m2": -12.4, "asymmetry": 0.31, "Vzz_axis": "at 13° to its shortest bond (to Si)"}}}, "ground_state": {"method": "r²SCAN", "program": "dft", "energy_above_hull_meV_per_atom": 72, "magnetic_order": "none"}, "notes_on_the_results": {"notes": ["The parameters are for atoms at rest. Velocities are for the γ ray of 77.3 keV. The splitting has the sign of eQVzz, for the ground level's tabulated quadrupole moment Q of +547 mb (Stone, IAEA, INDC(NDS)-0833, 2021).", "At Au the isomer shift comes out as +2.74 mm/s.", "By Löwdin's projections in the DFT code, Au's d orbitals hold 9.60 electrons, and dxy + dx²−y² − (dxz + dyz)/2 − dz² is 0.00, with z along the axis of Vzz. These counts move charge from anions to cations, so they compare only between sites with like neighbours, and to about 0.03 electron. A positive imbalance makes Vzz more positive, but uneven p orbitals, which aren't counted, often outweigh it.", "The isomer shift is against a source in Pt, from the density at the nucleus by a straight line that is fitted to the measured shifts of 12 sites. It misses those by nearly a fifth of their range, so the shift isn't given as a value.", "The remaining notes are on the crystal's structure and ground state.", "The ground state's band edges weren't searched for again with spin–orbit coupling, so its gap with that may be too wide."]}, "run_times": {"this_property": ["r²SCAN single point with electric field gradients (32 atoms, 72 k-points): 1.9 min on 4 vCPUs (Intel Xeon).", "r²SCAN single point (32 atoms, 72 k-points): 73 s on 16 vCPUs (AMD EPYC).", "Together these used 27 vCPU-minutes."]}}